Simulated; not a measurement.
{"formula": "KAcCdSe3", "space_group": "P2_1/m", "property": "Bader charges", "method": {"name": "r²SCAN+rVV10, with Bader's analysis of the density", "program": "our DFT code", "known_error": "In our tests on over 100 crystals, our DFT code's and VASP's mean charges of an element differed by 0.01 e in the median, and by about 0.3 e at most, in perchlorates, where our DFT code's match a calculation with all the electrons."}, "notes": ["Sites are numbered by element in the order of the structure's list, and are given only where an element's atoms differ by 0.05 e or more.", "A Bader charge is not an oxidation state: in a salt it's usually smaller, and in an alloy it also counts how the atoms share the space.", "Our own script averages the atoms' charges, and gives any maximum of the density on a bond between two like atoms of a non-metal or metalloid to those atoms.", "The values leave out spin–orbit coupling.", "The remaining notes are on the crystal's structure and ground state.", "The gap in r²SCAN+rVV10 is typically 20 to 30% too narrow, by our tests.", "With spin–orbit coupling a gap in r²SCAN+rVV10 is usually too narrow, so it needn't be nearer the real one than the gap without."], "values": {"mean_charges_e": {"K": 0.83, "Cd": 0.68, "Ac": 2.0, "Se": -1.17}, "charges_of_unlike_sites_e": {"Se1": -1.18, "Se2": -1.37, "Se3": -0.96}, "mean_basin_volumes_Å3": {"K": 22.6, "Cd": 21.0, "Ac": 26.0, "Se": 41.2}}, "structure": {"cell": {"a": 9.166, "b": 4.475, "c": 10.006, "beta": 100.87}, "sites": [["K", "2e", 0.1875, 0.25, 0.2182], ["Cd", "2e", 0.0849, 0.25, 0.6025], ["Ac", "2e", 0.6667, 0.25, 0.1519], ["Se", "2e", 0.0993, 0.25, 0.8639], ["Se", "2e", 0.562, 0.25, 0.8415], ["Se", "2e", 0.791, 0.25, 0.482]], "relaxed_in": "r²SCAN+rVV10", "starting_structure": "a calculated one from the Alexandria database"}, "ground_state": {"method": "r²SCAN+rVV10", "program": "our DFT code", "energy_above_hull_meV_per_atom": 67, "magnetic_order": "none"}, "notes_on_the_results": {"notes": ["The basins leave out 4% of the cell, where the density is under 0.001 electrons per bohr³."]}, "run_times": {"this_property": ["Our DFT code, r²SCAN+rVV10 single point with Bader charges (12 atoms, 100 k-points): 17 s on 16 vCPUs (AMD EPYC)."]}}